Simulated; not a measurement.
{"material": "amorphous Hf₀.₅Sc₀.₅O₁.₅N₀.₁₇ on GaN", "family": "amorphous insulators on GaN and silicon carbide", "design": {"channel": "GaN", "host": "Sc", "guest": "Hf", "share": 0.5, "nitrogen": 0.1}, "what": "one periodic stack of amorphous Hf₀.₅Sc₀.₅O₁.₅N₀.₁₇ and GaN(0001), with two interfaces", "formula": "Ga120Hf20Sc20H18N128O67", "method": "Quenched from the melt with the learned potential PET-MAD, and partly relaxed in r²SCAN with the channel's inner planes held. The barriers use this stack's line-up, HSE06 edges for the channel, and dielectric-dependent PBE0 edges for the vibrating glass. The channel is two mirrored halves, whose backs are capped with hydrogen and face each other across a gap.", "check_against_measurements": {"summary": "Barriers for holes were compared with 18 photoemission values from three groups, mostly of simple oxides on GaN. A change of insulator within one group's values was 0.63 eV off, against 1.03 eV for predicting no change, but among the metal oxides alone it was hardly better than predicting no change. Barriers for electrons failed the same check (1.6 eV off, no better than no change), and oxynitrides, the interface's own dipole and the other properties are unchecked.", "properties": {"barrier for holes": {"bar": "missed, with an error in a change of 0.63 eV, where 0.5 was allowed and predicting no change gives 1.03", "least_change_taken_as_resolved": "0.65 eV"}}, "failed": {"barrier for electrons": "an error in a change of 1.63 eV, against a bar of 0.50 and 1.60 for predicting no change"}}, "known_limit": "Against 12 measured cases on GaN and SiC, ten of this method's conduction edges were within about 0.8 eV, as often high as low. MgO's was about 3 eV too low, and that of an oxide of Al and Ti 1.5 eV too high. So a change in the barrier for electrons between insulators was no better than predicting none.", "caveats": ["By our own rule, a cell is partly crystallised if its cations' strongest Bragg peak is over half a perfect crystal's. Glassy ones have 0.15 to 0.4 of it, and some lie between.", "The hybrid's gaps of these glasses can miss those of real films by about 2 eV either way. Silica's is 9.9 eV against a measured 8.9 (Afanas'ev and Stesmans, 2000), and MgO's barriers on GaN are 2.3 eV for holes and 0.1 for electrons, against a measured 1.2 and 2.8 (Supardan and colleagues, 2019)."], "against_photoemission": "This very pair wasn't compared. In the check's HfO₂ on GaN, the barrier for holes is 0.31 eV above the median of 2 series of measurements (whose values span 1.3 eV). Nitrogen moves the valence edge, and this design may miss by another amount.", "quench_ps": 13.8, "partly_crystallised": false, "strongest_bragg_peak_of_the_cations": 0.319, "barriers_ev": {"electrons": 2.06, "holes": -0.157}, "r2scan_gap_at_one_k_point_ev": 1.45, "largest_force_left_ev_angstrom": 0.07, "structure_from_learned_potential": {"lattice_angstrom": [[9.567, 5.524, 0.0], [-9.567, 5.524, 0.0], [0.0, 0.0, 44.421]], "sites_fractional": [["Ga", 0.9987, 0.5002, 0.6296], ["Ga", 0.1683, 0.8338, 0.6308], ["Ga", 0.0039, 0.0017, 0.6326], ["Ga", 0.1665, 0.3332, 0.6305], ["Ga", 0.3332, 0.6663, 0.6295], ["Ga", 0.3347, 0.1661, 0.6331], ["Ga", 0.4988, 0.4993, 0.6322], ["Ga", 0.6684, 0.8362, 0.6314], ["Ga", 0.5026, 0.9995, 0.6321], ["Ga", 0.6659, 0.3342, 0.6319], ["Ga", 0.8315, 0.6663, 0.63], ["Ga", 0.8373, 0.1695, 0.6318], ["N", 0.166, 0.6671, 0.6165], ["N", 0.336, 0.9998, 0.6177], ["N", 0.1692, 0.1666, 0.6178], ["N", 0.3328, 0.4992, 0.6163], ["N", 0.5018, 0.8344, 0.6171], ["N", 0.4988, 0.3315, 0.6175], ["N", 0.6657, 0.6684, 0.6172], ["N", 0.8379, 0.0032, 0.6176], ["N", 0.6686, 0.1675, 0.618], ["N", 0.8306, 0.4994, 0.6164], ["N", 0.0009, 0.8339, 0.6173], ["N", 0.0005, 0.3342, 0.6167], ["Ga", 0.1666, 0.6669, 0.5726], ["Ga", 0.3341, 0.0004, 0.5734], ["Ga", 0.1673, 0.1664, 0.5735], ["Ga", 0.3336, 0.4997, 0.5728], ["Ga", 0.5007, 0.8339, 0.573], ["Ga", 0.4996, 0.3329, 0.5735], ["Ga", 0.6661, 0.6667, 0.5732], ["Ga", 0.8343, 0.0006, 0.5734], ["Ga", 0.667, 0.1669, 0.5736], ["Ga", 0.8324, 0.4996, 0.5727], ["Ga", 0.0002, 0.8337, 0.5731], ["Ga", 1.0, 0.3331, 0.5728], ["N", 0.0, 0.5, 0.5588], ["N", 0.1667, 0.8333, 0.5588], ["N", 0.0, 0.0, 0.5588], ["N", 0.1667, 0.3333, 0.5588], ["N", 0.3333, 0.6667, 0.5588], ["N", 0.3333, 0.1667, 0.5588], ["N", 0.5, 0.5, 0.5588], ["N", 0.6667, 0.8333, 0.5588], ["N", 0.5, 0.0, 0.5588], ["N", 0.6667, 0.3333, 0.5588], ["N", 0.8333, 0.6667, 0.5588], ["N", 0.8333, 0.1667, 0.5588], ["Ga", 0.0, 0.5, 0.5147], ["Ga", 0.1667, 0.8333, 0.5147], ["Ga", 0.0, 0.0, 0.5147], ["Ga", 0.1667, 0.3333, 0.5147], ["Ga", 0.3333, 0.6667, 0.5147], ["Ga", 0.3333, 0.1667, 0.5147], ["Ga", 0.5, 0.5, 0.5147], ["Ga", 0.6667, 0.8333, 0.5147], ["Ga", 0.5, 0.0, 0.5147], ["Ga", 0.6667, 0.3333, 0.5147], ["Ga", 0.8333, 0.6667, 0.5147], ["Ga", 0.8333, 0.1667, 0.5147], ["N", 0.1667, 0.6667, 0.5003], ["N", 0.3333, 1.0, 0.5003], ["N", 0.1667, 0.1667, 0.5003], ["N", 0.3333, 0.5, 0.5003], ["N", 0.5, 0.8333, 0.5003], ["N", 0.5, 0.3333, 0.5003], ["N", 0.6667, 0.6667, 0.5003], ["N", 0.8333, 1.0, 0.5003], ["N", 0.6667, 0.1667, 0.5003], ["N", 0.8333, 0.5, 0.5003], ["N", 0.0, 0.8333, 0.5003], ["N", 1.0, 0.3333, 0.5003], ["Ga", 0.1667, 0.6667, 0.4562], ["Ga", 0.3333, 1.0, 0.4562], ["Ga", 0.1667, 0.1667, 0.4562], ["Ga", 0.3333, 0.5, 0.4562], ["Ga", 0.5, 0.8333, 0.4562], ["Ga", 0.5, 0.3333, 0.4562], ["Ga", 0.6667, 0.6667, 0.4562], ["Ga", 0.8333, 1.0, 0.4562], ["Ga", 0.6667, 0.1667, 0.4562], ["Ga", 0.8333, 0.5, 0.4562], ["Ga", 0.0, 0.8333, 0.4562], ["Ga", 1.0, 0.3333, 0.4562], ["N", 0.0, 0.5, 0.4418], ["N", 0.1667, 0.8333, 0.4418], ["N", 0.0, 0.0, 0.4418], ["N", 0.1667, 0.3333, 0.4418], ["N", 0.3333, 0.6667, 0.4418], ["N", 0.3333, 0.1667, 0.4418], ["N", 0.5, 0.5, 0.4418], ["N", 0.6667, 0.8333, 0.4418], ["N", 0.5, 0.0, 0.4418], ["N", 0.6667, 0.3333, 0.4418], ["N", 0.8333, 0.6667, 0.4418], ["N", 0.8333, 0.1667, 0.4418], ["Ga", 0.0, 0.5, 0.3978], ["Ga", 0.1667, 0.8333, 0.3978], ["Ga", 0.0, 0.0, 0.3978], ["Ga", 0.1667, 0.3333, 0.3978], ["Ga", 0.3333, 0.6667, 0.3978], ["Ga", 0.3333, 0.1667, 0.3978], ["Ga", 0.5, 0.5, 0.3978], ["Ga", 0.6667, 0.8333, 0.3978], ["Ga", 0.5, 0.0, 0.3978], ["Ga", 0.6667, 0.3333, 0.3978], ["Ga", 0.8333, 0.6667, 0.3978], ["Ga", 0.8333, 0.1667, 0.3978], ["N", 0.1667, 0.6667, 0.3833], ["N", 0.3333, 1.0, 0.3833], ["N", 0.1667, 0.1667, 0.3833], ["N", 0.3333, 0.5, 0.3833], ["N", 0.5, 0.8333, 0.3833], ["N", 0.5, 0.3333, 0.3833], ["N", 0.6667, 0.6667, 0.3833], ["N", 0.8333, 1.0, 0.3833], ["N", 0.6667, 0.1667, 0.3833], ["N", 0.8333, 0.5, 0.3833], ["N", 0.0, 0.8333, 0.3833], ["N", 1.0, 0.3333, 0.3833], ["H", 0.3333, 1.0, 0.3604], ["H", 0.1667, 0.1667, 0.3604], ["H", 0.3333, 0.5, 0.3604], ["H", 0.5, 0.8333, 0.3604], ["H", 0.6667, 0.6667, 0.3604], ["H", 0.6667, 0.1667, 0.3604], ["H", 0.8333, 0.5, 0.3604], ["H", 0.0, 0.8333, 0.3604], ["H", 1.0, 0.3333, 0.3604], ["Ga", 0.9929, 0.4929, 0.9979], ["Ga", 0.1654, 0.8324, 0.008], ["Ga", 0.0028, 0.0016, 0.0008], ["Ga", 0.168, 0.3333, 0.9993], ["Ga", 0.3334, 0.6637, 0.0006], ["Ga", 0.3354, 0.1731, 0.0034], ["Ga", 0.5022, 0.5016, 0.9977], ["Ga", 0.6652, 0.8322, 0.9998], ["Ga", 0.4992, 0.0023, 0.0012], ["Ga", 0.6644, 0.3334, 0.0027], ["Ga", 0.8285, 0.6621, 0.9984], ["Ga", 0.8361, 0.1703, 0.9973], ["N", 0.1632, 0.6625, 0.013], ["N", 0.3319, 0.001, 0.0156], ["N", 0.1656, 0.168, 0.0156], ["N", 0.3343, 0.4986, 0.0142], ["N", 0.4985, 0.8339, 0.0142], ["N", 0.5014, 0.3394, 0.0161], ["N", 0.6667, 0.6675, 0.014], ["N", 0.833, 0.0008, 0.0132], ["N", 0.6685, 0.1657, 0.0143], ["N", 0.8339, 0.5011, 0.0148], ["N", 0.9962, 0.8299, 0.0139], ["N", 0.0018, 0.3334, 0.0137], ["Ga", 0.1659, 0.6635, 0.0589], ["Ga", 0.3349, 0.0016, 0.06], ["Ga", 0.1661, 0.1675, 0.0591], ["Ga", 0.3339, 0.4989, 0.0581], ["Ga", 0.5003, 0.8333, 0.0585], ["Ga", 0.5009, 0.3356, 0.0593], ["Ga", 0.6662, 0.6662, 0.058], ["Ga", 0.8328, 0.0007, 0.0578], ["Ga", 0.6682, 0.1668, 0.0585], ["Ga", 0.8341, 0.5008, 0.0584], ["Ga", 0.9971, 0.8326, 0.0592], ["Ga", 0.0002, 0.3329, 0.0578], ["N", 0.0, 0.5, 0.0729], ["N", 0.1667, 0.8333, 0.0729], ["N", 0.0, 0.0, 0.0729], ["N", 0.1667, 0.3333, 0.0729], ["N", 0.3333, 0.6667, 0.0729], ["N", 0.3333, 0.1667, 0.0729], ["N", 0.5, 0.5, 0.0729], ["N", 0.6667, 0.8333, 0.0729], ["N", 0.5, 0.0, 0.0729], ["N", 0.6667, 0.3333, 0.0729], ["N", 0.8333, 0.6667, 0.0729], ["N", 0.8333, 0.1667, 0.0729], ["Ga", 0.0, 0.5, 0.1169], ["Ga", 0.1667, 0.8333, 0.1169], ["Ga", 0.0, 0.0, 0.1169], ["Ga", 0.1667, 0.3333, 0.1169], ["Ga", 0.3333, 0.6667, 0.1169], ["Ga", 0.3333, 0.1667, 0.1169], ["Ga", 0.5, 0.5, 0.1169], ["Ga", 0.6667, 0.8333, 0.1169], ["Ga", 0.5, 0.0, 0.1169], ["Ga", 0.6667, 0.3333, 0.1169], ["Ga", 0.8333, 0.6667, 0.1169], ["Ga", 0.8333, 0.1667, 0.1169], ["N", 0.1667, 0.6667, 0.1313], ["N", 0.3333, 1.0, 0.1313], ["N", 0.1667, 0.1667, 0.1313], ["N", 0.3333, 0.5, 0.1313], ["N", 0.5, 0.8333, 0.1313], ["N", 0.5, 0.3333, 0.1313], ["N", 0.6667, 0.6667, 0.1313], ["N", 0.8333, 1.0, 0.1313], ["N", 0.6667, 0.1667, 0.1313], ["N", 0.8333, 0.5, 0.1313], ["N", 0.0, 0.8333, 0.1313], ["N", 1.0, 0.3333, 0.1313], ["Ga", 0.1667, 0.6667, 0.1754], ["Ga", 0.3333, 1.0, 0.1754], ["Ga", 0.1667, 0.1667, 0.1754], ["Ga", 0.3333, 0.5, 0.1754], ["Ga", 0.5, 0.8333, 0.1754], ["Ga", 0.5, 0.3333, 0.1754], ["Ga", 0.6667, 0.6667, 0.1754], ["Ga", 0.8333, 1.0, 0.1754], ["Ga", 0.6667, 0.1667, 0.1754], ["Ga", 0.8333, 0.5, 0.1754], ["Ga", 0.0, 0.8333, 0.1754], ["Ga", 1.0, 0.3333, 0.1754], ["N", 0.0, 0.5, 0.1898], ["N", 0.1667, 0.8333, 0.1898], ["N", 0.0, 0.0, 0.1898], ["N", 0.1667, 0.3333, 0.1898], ["N", 0.3333, 0.6667, 0.1898], ["N", 0.3333, 0.1667, 0.1898], ["N", 0.5, 0.5, 0.1898], ["N", 0.6667, 0.8333, 0.1898], ["N", 0.5, 0.0, 0.1898], ["N", 0.6667, 0.3333, 0.1898], ["N", 0.8333, 0.6667, 0.1898], ["N", 0.8333, 0.1667, 0.1898], ["Ga", 0.0, 0.5, 0.2339], ["Ga", 0.1667, 0.8333, 0.2339], ["Ga", 0.0, 0.0, 0.2339], ["Ga", 0.1667, 0.3333, 0.2339], ["Ga", 0.3333, 0.6667, 0.2339], ["Ga", 0.3333, 0.1667, 0.2339], ["Ga", 0.5, 0.5, 0.2339], ["Ga", 0.6667, 0.8333, 0.2339], ["Ga", 0.5, 0.0, 0.2339], ["Ga", 0.6667, 0.3333, 0.2339], ["Ga", 0.8333, 0.6667, 0.2339], ["Ga", 0.8333, 0.1667, 0.2339], ["N", 0.1667, 0.6667, 0.2483], ["N", 0.3333, 1.0, 0.2483], ["N", 0.1667, 0.1667, 0.2483], ["N", 0.3333, 0.5, 0.2483], ["N", 0.5, 0.8333, 0.2483], ["N", 0.5, 0.3333, 0.2483], ["N", 0.6667, 0.6667, 0.2483], ["N", 0.8333, 1.0, 0.2483], ["N", 0.6667, 0.1667, 0.2483], ["N", 0.8333, 0.5, 0.2483], ["N", 0.0, 0.8333, 0.2483], ["N", 1.0, 0.3333, 0.2483], ["H", 0.3333, 1.0, 0.2712], ["H", 0.1667, 0.1667, 0.2712], ["H", 0.3333, 0.5, 0.2712], ["H", 0.5, 0.8333, 0.2712], ["H", 0.6667, 0.6667, 0.2712], ["H", 0.6667, 0.1667, 0.2712], ["H", 0.8333, 0.5, 0.2712], ["H", 0.0, 0.8333, 0.2712], ["H", 1.0, 0.3333, 0.2712], ["Hf", 0.3331, 0.4974, 0.6937], ["Sc", 0.8497, 0.3452, 0.7005], ["Sc", 0.3304, 0.6006, 0.8113], ["O", 0.7758, 0.803, 0.772], ["Hf", 0.7942, 0.4665, 0.9336], ["O", 0.0157, 0.9976, 0.6748], ["Sc", 0.4997, 0.1691, 0.8213], ["Hf", 0.1066, 0.6202, 0.883], ["Hf", 0.4364, 0.9443, 0.7692], ["O", 0.1602, 0.4325, 0.7883], ["O", 0.0214, 0.0104, 0.9597], ["O", 0.5526, 0.3896, 0.8489], ["O", 0.331, 0.134, 0.6748], ["O", 0.7181, 0.5111, 0.7824], ["O", 0.5908, 0.1413, 0.7821], ["N", 0.6325, 0.9737, 0.9066], ["Sc", 0.3472, 0.7997, 0.7029], ["O", 0.1636, 0.1478, 0.7887], ["O", 0.2855, 0.7317, 0.7838], ["O", 0.4736, 0.9988, 0.9595], ["O", 0.7141, 0.6942, 0.831], ["O", 0.671, 0.6735, 0.7211], ["O", 0.8531, 0.0095, 0.7235], ["O", 0.3694, 0.6332, 0.7287], ["Sc", 0.6408, 0.3219, 0.762], ["O", 0.4834, 0.5869, 0.7815], ["Hf", 0.681, 0.1438, 0.8783], ["O", 0.8303, 0.5092, 0.723], ["Sc", 0.881, 0.6677, 0.7624], ["O", 0.487, 0.0076, 0.8565], ["O", 0.7362, 0.9864, 0.8507], ["O", 0.1627, 0.337, 0.6724], ["O", 0.3415, 0.6614, 0.959], ["Sc", 0.8335, 0.8353, 0.6965], ["Hf", 0.5687, 0.734, 0.7502], ["O", 0.1208, 0.2343, 0.8496], ["Hf", 0.3324, 0.3099, 0.861], ["O", 0.1714, 0.4888, 0.907], ["Sc", 0.9615, 0.9805, 0.7632], ["O", 0.1943, 0.8501, 0.8385], ["O", 0.298, 0.0834, 0.9105], ["Hf", 0.085, 0.6733, 0.8143], ["N", 0.9884, 0.943, 0.8463], ["Hf", 0.9381, 0.0691, 0.8703], ["O", 0.3289, 0.6612, 0.671], ["O", 0.4746, 0.3051, 0.7891], ["O", 0.1812, 0.5961, 0.8414], ["Hf", 0.9993, 0.6616, 0.6968], ["O", 0.6623, 0.8359, 0.9575], ["O", 0.3164, 0.1298, 0.8468], ["Hf", 0.5732, 0.5132, 0.8114], ["Hf", 0.7558, 0.4386, 0.8662], ["Hf", 0.5076, 0.8386, 0.8713], ["N", 0.9305, 0.6003, 0.8463], ["Hf", 0.3429, 0.5101, 0.9307], ["O", 0.3464, 0.1913, 0.9629], ["Sc", 0.1377, 0.5352, 0.753], ["O", 0.1559, 0.6795, 0.7216], ["O", 0.5147, 0.9966, 0.6747], ["N", 0.4915, 0.4944, 0.674], ["N", 0.3352, 0.7962, 0.8983], ["O", 0.6941, 0.8718, 0.6729], ["Hf", 0.7169, 0.8687, 0.8136], ["O", 0.3724, 0.4556, 0.8313], ["Sc", 0.6433, 0.4956, 0.6986], ["Sc", 0.5003, 0.1592, 0.6988], ["O", 0.7406, 0.5736, 0.899], ["Sc", 0.2791, 0.9405, 0.8797], ["O", 0.8581, 0.1753, 0.9556], ["Sc", 0.3172, 0.2505, 0.7548], ["O", 0.5111, 0.3128, 0.7283], ["O", 0.5339, 0.8883, 0.7281], ["O", 0.3279, 0.3448, 0.9052], ["Sc", 0.68, 0.6831, 0.927], ["O", 0.5051, 0.7497, 0.8329], ["N", 0.6467, 0.2775, 0.9037], ["O", 0.6457, 0.3239, 0.9619], ["O", 0.9784, 0.81, 0.7229], ["O", 0.7025, 0.2662, 0.8406], ["N", 0.921, 0.465, 0.8998], ["O", 0.5843, 0.8797, 0.7823], ["O", 0.9764, 0.5022, 0.6709], ["Sc", 0.9063, 0.7633, 0.8711], ["O", 0.8456, 0.1829, 0.6745], ["Sc", 0.0689, 0.2459, 0.8068], ["O", 0.3554, 0.9847, 0.7272], ["Hf", 0.1879, 0.1582, 0.9335], ["O", 0.1634, 0.8253, 0.6734], ["O", 0.2597, 0.3554, 0.728], ["Sc", 0.847, 0.0001, 0.9365], ["O", 0.134, 0.0949, 0.732], ["O", 0.6608, 0.3334, 0.6742], ["O", 0.8885, 0.2312, 0.8806], ["O", 0.3358, 0.0125, 0.7943], ["O", 0.8947, 0.0633, 0.7952], ["Hf", 0.9862, 0.3267, 0.9212], ["Hf", 0.477, 0.8465, 0.935], ["O", 0.0792, 0.7845, 0.8932], ["Sc", 0.1728, 0.9891, 0.7005], ["O", 0.0307, 0.8354, 0.7874], ["Hf", 0.153, 0.9895, 0.8178], ["O", 0.6808, 0.1848, 0.7213], ["O", 0.8293, 0.6674, 0.6725], ["O", 0.0071, 0.3547, 0.726], ["O", 0.1853, 0.3369, 0.9568], ["O", 0.5002, 0.6742, 0.9069], ["N", 0.0209, 0.1472, 0.9113], ["O", 0.8262, 0.8596, 0.9024], ["Hf", 0.6945, 0.0214, 0.7009], ["O", 0.9559, 0.46, 0.9573], ["Sc", 0.0592, 0.2153, 0.7084], ["Sc", 0.4899, 0.1722, 0.936], ["O", 0.8082, 0.6391, 0.9569], ["O", 0.5066, 0.5247, 0.956], ["O", 0.9958, 0.5738, 0.775]]}, "structure_after_r2scan": {"lattice_angstrom": [[9.567, 5.524, 0.0], [-9.567, 5.524, 0.0], [0.0, 0.0, 44.421]], "sites_fractional": [["Ga", 0.9981, 0.4994, 0.6298], ["Ga", 0.1675, 0.8328, 0.631], ["Ga", 0.0033, 0.0009, 0.633], ["Ga", 0.1656, 0.3322, 0.6305], ["Ga", 0.3323, 0.6652, 0.6295], ["Ga", 0.3339, 0.1649, 0.6333], ["Ga", 0.4983, 0.498, 0.6326], ["Ga", 0.6677, 0.8351, 0.6317], ["Ga", 0.5018, 0.9984, 0.6322], ["Ga", 0.6653, 0.3332, 0.6321], ["Ga", 0.8309, 0.6655, 0.6302], ["Ga", 0.8365, 0.1685, 0.6321], ["N", 0.1652, 0.6663, 0.6165], ["N", 0.3353, 0.9987, 0.6177], ["N", 0.1686, 0.1657, 0.6178], ["N", 0.3321, 0.4983, 0.6163], ["N", 0.5013, 0.8335, 0.6171], ["N", 0.4983, 0.3304, 0.6175], ["N", 0.6652, 0.6677, 0.6172], ["N", 0.8373, 0.0023, 0.6177], ["N", 0.668, 0.1665, 0.618], ["N", 0.83, 0.4988, 0.6165], ["N", 0.0003, 0.8333, 0.6174], ["N", 0.9996, 0.3334, 0.6167], ["Ga", 0.1664, 0.6669, 0.5728], ["Ga", 0.334, 0.0003, 0.5736], ["Ga", 0.1672, 0.1662, 0.5737], ["Ga", 0.3335, 0.4995, 0.573], ["Ga", 0.5007, 0.8339, 0.5732], ["Ga", 0.4995, 0.3328, 0.5737], ["Ga", 0.666, 0.6667, 0.5734], ["Ga", 0.8344, 0.0006, 0.5737], ["Ga", 0.6669, 0.1669, 0.5738], ["Ga", 0.8322, 0.4995, 0.5729], ["Ga", 0.0001, 0.8337, 0.5734], ["Ga", 0.9998, 0.333, 0.573], ["N", 0.0, 0.5, 0.5588], ["N", 0.1667, 0.8333, 0.5588], ["N", 0.0, 0.0, 0.5588], ["N", 0.1667, 0.3333, 0.5588], ["N", 0.3333, 0.6667, 0.5588], ["N", 0.3333, 0.1667, 0.5588], ["N", 0.5, 0.5, 0.5588], ["N", 0.6667, 0.8333, 0.5588], ["N", 0.5, 0.0, 0.5588], ["N", 0.6667, 0.3333, 0.5588], ["N", 0.8333, 0.6667, 0.5588], ["N", 0.8333, 0.1667, 0.5588], ["Ga", 0.0, 0.5, 0.5147], ["Ga", 0.1667, 0.8333, 0.5147], ["Ga", 0.0, 0.0, 0.5147], ["Ga", 0.1667, 0.3333, 0.5147], ["Ga", 0.3333, 0.6667, 0.5147], ["Ga", 0.3333, 0.1667, 0.5147], ["Ga", 0.5, 0.5, 0.5147], ["Ga", 0.6667, 0.8333, 0.5147], ["Ga", 0.5, 0.0, 0.5147], ["Ga", 0.6667, 0.3333, 0.5147], ["Ga", 0.8333, 0.6667, 0.5147], ["Ga", 0.8333, 0.1667, 0.5147], ["N", 0.1667, 0.6667, 0.5003], ["N", 0.3333, 1.0, 0.5003], ["N", 0.1667, 0.1667, 0.5003], ["N", 0.3333, 0.5, 0.5003], ["N", 0.5, 0.8333, 0.5003], ["N", 0.5, 0.3333, 0.5003], ["N", 0.6667, 0.6667, 0.5003], ["N", 0.8333, 1.0, 0.5003], ["N", 0.6667, 0.1667, 0.5003], ["N", 0.8333, 0.5, 0.5003], ["N", 0.0, 0.8333, 0.5003], ["N", 1.0, 0.3333, 0.5003], ["Ga", 0.1667, 0.6667, 0.4562], ["Ga", 0.3333, 1.0, 0.4562], ["Ga", 0.1667, 0.1667, 0.4562], ["Ga", 0.3333, 0.5, 0.4562], ["Ga", 0.5, 0.8333, 0.4562], ["Ga", 0.5, 0.3333, 0.4562], ["Ga", 0.6667, 0.6667, 0.4562], ["Ga", 0.8333, 1.0, 0.4562], ["Ga", 0.6667, 0.1667, 0.4562], ["Ga", 0.8333, 0.5, 0.4562], ["Ga", 0.0, 0.8333, 0.4562], ["Ga", 1.0, 0.3333, 0.4562], ["N", 0.0, 0.5, 0.4418], ["N", 0.1667, 0.8333, 0.4418], ["N", 0.0, 0.0, 0.4418], ["N", 0.1667, 0.3333, 0.4418], ["N", 0.3333, 0.6667, 0.4418], ["N", 0.3333, 0.1667, 0.4418], ["N", 0.5, 0.5, 0.4418], ["N", 0.6667, 0.8333, 0.4418], ["N", 0.5, 0.0, 0.4418], ["N", 0.6667, 0.3333, 0.4418], ["N", 0.8333, 0.6667, 0.4418], ["N", 0.8333, 0.1667, 0.4418], ["Ga", 0.0, 0.5, 0.3978], ["Ga", 0.1667, 0.8333, 0.3978], ["Ga", 0.0, 0.0, 0.3978], ["Ga", 0.1667, 0.3333, 0.3978], ["Ga", 0.3333, 0.6667, 0.3978], ["Ga", 0.3333, 0.1667, 0.3978], ["Ga", 0.5, 0.5, 0.3978], ["Ga", 0.6667, 0.8333, 0.3978], ["Ga", 0.5, 0.0, 0.3978], ["Ga", 0.6667, 0.3333, 0.3978], ["Ga", 0.8333, 0.6667, 0.3978], ["Ga", 0.8333, 0.1667, 0.3978], ["N", 0.1667, 0.6667, 0.3833], ["N", 0.3333, 1.0, 0.3833], ["N", 0.1667, 0.1667, 0.3833], ["N", 0.3333, 0.5, 0.3833], ["N", 0.5, 0.8333, 0.3833], ["N", 0.5, 0.3333, 0.3833], ["N", 0.6667, 0.6667, 0.3833], ["N", 0.8333, 1.0, 0.3833], ["N", 0.6667, 0.1667, 0.3833], ["N", 0.8333, 0.5, 0.3833], ["N", 0.0, 0.8333, 0.3833], ["N", 1.0, 0.3333, 0.3833], ["H", 0.3333, 1.0, 0.3604], ["H", 0.1667, 0.1667, 0.3604], ["H", 0.3333, 0.5, 0.3604], ["H", 0.5, 0.8333, 0.3604], ["H", 0.6667, 0.6667, 0.3604], ["H", 0.6667, 0.1667, 0.3604], ["H", 0.8333, 0.5, 0.3604], ["H", 0.0, 0.8333, 0.3604], ["H", 1.0, 0.3333, 0.3604], ["Ga", 0.9931, 0.493, 0.9977], ["Ga", 0.1662, 0.8332, 0.0071], ["Ga", 0.0036, 0.0023, 0.0005], ["Ga", 0.1691, 0.334, 0.9989], ["Ga", 0.334, 0.664, 0.0002], ["Ga", 0.3357, 0.1734, 0.003], ["Ga", 0.5024, 0.5019, 0.9973], ["Ga", 0.6663, 0.8327, 0.9996], ["Ga", 0.4995, 0.0026, 0.0011], ["Ga", 0.6647, 0.3337, 0.0022], ["Ga", 0.8288, 0.6622, 0.9981], ["Ga", 0.8371, 0.1708, 0.9973], ["N", 0.1638, 0.6632, 0.013], ["N", 0.3323, 0.0014, 0.0156], ["N", 0.1662, 0.1686, 0.0155], ["N", 0.3351, 0.4994, 0.0142], ["N", 0.4992, 0.8343, 0.0142], ["N", 0.5018, 0.3396, 0.0159], ["N", 0.667, 0.6675, 0.014], ["N", 0.834, 0.0014, 0.0134], ["N", 0.6691, 0.1664, 0.0142], ["N", 0.8342, 0.5011, 0.0147], ["N", 0.997, 0.8303, 0.0139], ["N", 0.0028, 0.3341, 0.0137], ["Ga", 0.1658, 0.6636, 0.0585], ["Ga", 0.3348, 0.0016, 0.0597], ["Ga", 0.1662, 0.1677, 0.0587], ["Ga", 0.334, 0.4989, 0.0578], ["Ga", 0.5005, 0.8334, 0.0582], ["Ga", 0.5009, 0.3358, 0.0589], ["Ga", 0.6661, 0.6662, 0.0577], ["Ga", 0.8329, 0.0007, 0.0575], ["Ga", 0.6682, 0.1669, 0.0582], ["Ga", 0.834, 0.5007, 0.0581], ["Ga", 0.9971, 0.8325, 0.0587], ["Ga", 0.0004, 0.333, 0.0576], ["N", 0.0, 0.5, 0.0729], ["N", 0.1667, 0.8333, 0.0729], ["N", 0.0, 0.0, 0.0729], ["N", 0.1667, 0.3333, 0.0729], ["N", 0.3333, 0.6667, 0.0729], ["N", 0.3333, 0.1667, 0.0729], ["N", 0.5, 0.5, 0.0729], ["N", 0.6667, 0.8333, 0.0729], ["N", 0.5, 0.0, 0.0729], ["N", 0.6667, 0.3333, 0.0729], ["N", 0.8333, 0.6667, 0.0729], ["N", 0.8333, 0.1667, 0.0729], ["Ga", 0.0, 0.5, 0.1169], ["Ga", 0.1667, 0.8333, 0.1169], ["Ga", 0.0, 0.0, 0.1169], ["Ga", 0.1667, 0.3333, 0.1169], ["Ga", 0.3333, 0.6667, 0.1169], ["Ga", 0.3333, 0.1667, 0.1169], ["Ga", 0.5, 0.5, 0.1169], ["Ga", 0.6667, 0.8333, 0.1169], ["Ga", 0.5, 0.0, 0.1169], ["Ga", 0.6667, 0.3333, 0.1169], ["Ga", 0.8333, 0.6667, 0.1169], ["Ga", 0.8333, 0.1667, 0.1169], ["N", 0.1667, 0.6667, 0.1313], ["N", 0.3333, 1.0, 0.1313], ["N", 0.1667, 0.1667, 0.1313], ["N", 0.3333, 0.5, 0.1313], ["N", 0.5, 0.8333, 0.1313], ["N", 0.5, 0.3333, 0.1313], ["N", 0.6667, 0.6667, 0.1313], ["N", 0.8333, 1.0, 0.1313], ["N", 0.6667, 0.1667, 0.1313], ["N", 0.8333, 0.5, 0.1313], ["N", 0.0, 0.8333, 0.1313], ["N", 1.0, 0.3333, 0.1313], ["Ga", 0.1667, 0.6667, 0.1754], ["Ga", 0.3333, 1.0, 0.1754], ["Ga", 0.1667, 0.1667, 0.1754], ["Ga", 0.3333, 0.5, 0.1754], ["Ga", 0.5, 0.8333, 0.1754], ["Ga", 0.5, 0.3333, 0.1754], ["Ga", 0.6667, 0.6667, 0.1754], ["Ga", 0.8333, 1.0, 0.1754], ["Ga", 0.6667, 0.1667, 0.1754], ["Ga", 0.8333, 0.5, 0.1754], ["Ga", 0.0, 0.8333, 0.1754], ["Ga", 1.0, 0.3333, 0.1754], ["N", 0.0, 0.5, 0.1898], ["N", 0.1667, 0.8333, 0.1898], ["N", 0.0, 0.0, 0.1898], ["N", 0.1667, 0.3333, 0.1898], ["N", 0.3333, 0.6667, 0.1898], ["N", 0.3333, 0.1667, 0.1898], ["N", 0.5, 0.5, 0.1898], ["N", 0.6667, 0.8333, 0.1898], ["N", 0.5, 0.0, 0.1898], ["N", 0.6667, 0.3333, 0.1898], ["N", 0.8333, 0.6667, 0.1898], ["N", 0.8333, 0.1667, 0.1898], ["Ga", 0.0, 0.5, 0.2339], ["Ga", 0.1667, 0.8333, 0.2339], ["Ga", 0.0, 0.0, 0.2339], ["Ga", 0.1667, 0.3333, 0.2339], ["Ga", 0.3333, 0.6667, 0.2339], ["Ga", 0.3333, 0.1667, 0.2339], ["Ga", 0.5, 0.5, 0.2339], ["Ga", 0.6667, 0.8333, 0.2339], ["Ga", 0.5, 0.0, 0.2339], ["Ga", 0.6667, 0.3333, 0.2339], ["Ga", 0.8333, 0.6667, 0.2339], ["Ga", 0.8333, 0.1667, 0.2339], ["N", 0.1667, 0.6667, 0.2483], ["N", 0.3333, 1.0, 0.2483], ["N", 0.1667, 0.1667, 0.2483], ["N", 0.3333, 0.5, 0.2483], ["N", 0.5, 0.8333, 0.2483], ["N", 0.5, 0.3333, 0.2483], ["N", 0.6667, 0.6667, 0.2483], ["N", 0.8333, 1.0, 0.2483], ["N", 0.6667, 0.1667, 0.2483], ["N", 0.8333, 0.5, 0.2483], ["N", 0.0, 0.8333, 0.2483], ["N", 1.0, 0.3333, 0.2483], ["H", 0.3333, 1.0, 0.2712], ["H", 0.1667, 0.1667, 0.2712], ["H", 0.3333, 0.5, 0.2712], ["H", 0.5, 0.8333, 0.2712], ["H", 0.6667, 0.6667, 0.2712], ["H", 0.6667, 0.1667, 0.2712], ["H", 0.8333, 0.5, 0.2712], ["H", 0.0, 0.8333, 0.2712], ["H", 1.0, 0.3333, 0.2712], ["Hf", 0.3307, 0.4943, 0.6935], ["Sc", 0.8488, 0.3438, 0.7006], ["Sc", 0.3285, 0.5972, 0.8112], ["O", 0.7741, 0.8017, 0.7718], ["Hf", 0.7938, 0.4665, 0.933], ["O", 0.0148, 0.9969, 0.675], ["Sc", 0.4978, 0.1636, 0.8215], ["Hf", 0.1074, 0.6213, 0.8827], ["Hf", 0.4334, 0.9403, 0.7691], ["O", 0.158, 0.4295, 0.7881], ["O", 0.0218, 0.0115, 0.9596], ["O", 0.5499, 0.3881, 0.849], ["O", 0.329, 0.1312, 0.6746], ["O", 0.7145, 0.507, 0.782], ["O", 0.5884, 0.1361, 0.7819], ["N", 0.6327, 0.975, 0.9071], ["Sc", 0.3456, 0.7956, 0.7031], ["O", 0.1619, 0.1461, 0.7887], ["O", 0.2836, 0.7267, 0.7831], ["O", 0.4717, 0.9987, 0.9598], ["O", 0.71, 0.6891, 0.8301], ["O", 0.6729, 0.6709, 0.7217], ["O", 0.8519, 0.0079, 0.7234], ["O", 0.3695, 0.6317, 0.7282], ["Sc", 0.6376, 0.3171, 0.7621], ["O", 0.481, 0.5831, 0.781], ["Hf", 0.6809, 0.1428, 0.8781], ["O", 0.8298, 0.5073, 0.7226], ["Sc", 0.8779, 0.666, 0.7625], ["O", 0.487, 0.0061, 0.8563], ["O", 0.7328, 0.9793, 0.8512], ["O", 0.1609, 0.3349, 0.672], ["O", 0.3413, 0.6612, 0.959], ["Sc", 0.8323, 0.8336, 0.6969], ["Hf", 0.5673, 0.7314, 0.7503], ["O", 0.1206, 0.2309, 0.8498], ["Hf", 0.3317, 0.307, 0.8608], ["O", 0.1705, 0.4894, 0.9073], ["Sc", 0.9601, 0.9793, 0.7636], ["O", 0.1914, 0.8474, 0.8388], ["O", 0.3005, 0.0873, 0.9099], ["Hf", 0.0839, 0.6716, 0.8145], ["N", 0.9906, 0.9413, 0.8474], ["Hf", 0.9372, 0.0669, 0.8703], ["O", 0.3261, 0.658, 0.6707], ["O", 0.4714, 0.2997, 0.7891], ["O", 0.1819, 0.5949, 0.8411], ["Hf", 0.9976, 0.6598, 0.697], ["O", 0.6643, 0.8366, 0.9577], ["O", 0.316, 0.1277, 0.8464], ["Hf", 0.569, 0.508, 0.8111], ["Hf", 0.7545, 0.4384, 0.8657], ["Hf", 0.5088, 0.8368, 0.8713], ["N", 0.9327, 0.6006, 0.847], ["Hf", 0.3428, 0.5107, 0.9301], ["O", 0.3453, 0.1897, 0.9628], ["Sc", 0.1348, 0.533, 0.7533], ["O", 0.154, 0.6759, 0.7212], ["O", 0.5136, 0.9946, 0.6746], ["N", 0.49, 0.4917, 0.6741], ["N", 0.3372, 0.798, 0.8985], ["O", 0.6924, 0.8692, 0.6731], ["Hf", 0.7134, 0.8641, 0.8136], ["O", 0.3671, 0.4486, 0.8304], ["Sc", 0.6417, 0.4931, 0.6991], ["Sc", 0.4982, 0.1575, 0.6989], ["O", 0.7404, 0.5734, 0.8991], ["Sc", 0.2801, 0.9418, 0.8793], ["O", 0.8593, 0.176, 0.956], ["Sc", 0.3147, 0.2489, 0.7551], ["O", 0.5088, 0.3103, 0.7283], ["O", 0.5334, 0.8869, 0.7282], ["O", 0.3275, 0.3459, 0.905], ["Sc", 0.6806, 0.6833, 0.9269], ["O", 0.5029, 0.7448, 0.8331], ["N", 0.6487, 0.2786, 0.9036], ["O", 0.6449, 0.3248, 0.9618], ["O", 0.9783, 0.8088, 0.7228], ["O", 0.6994, 0.2654, 0.8405], ["N", 0.9209, 0.4652, 0.8995], ["O", 0.5808, 0.8747, 0.7825], ["O", 0.9748, 0.5007, 0.6708], ["Sc", 0.9095, 0.763, 0.8719], ["O", 0.8443, 0.1809, 0.6745], ["Sc", 0.069, 0.2443, 0.8072], ["O", 0.3533, 0.9819, 0.7266], ["Hf", 0.189, 0.1606, 0.933], ["O", 0.1614, 0.8224, 0.6733], ["O", 0.2578, 0.3527, 0.7278], ["Sc", 0.8469, 0.0007, 0.9363], ["O", 0.1333, 0.0928, 0.7322], ["O", 0.6591, 0.3315, 0.6741], ["O", 0.8876, 0.2294, 0.88], ["O", 0.3324, 0.0067, 0.7942], ["O", 0.8934, 0.0604, 0.7959], ["Hf", 0.9852, 0.3275, 0.9206], ["Hf", 0.4758, 0.8472, 0.9349], ["O", 0.0821, 0.7851, 0.8941], ["Sc", 0.1722, 0.9862, 0.7011], ["O", 0.0268, 0.8344, 0.7875], ["Hf", 0.1509, 0.9872, 0.8179], ["O", 0.6791, 0.1831, 0.7211], ["O", 0.8281, 0.6664, 0.6725], ["O", 0.006, 0.3522, 0.7257], ["O", 0.1877, 0.338, 0.9568], ["O", 0.5007, 0.6764, 0.9071], ["N", 0.0202, 0.1483, 0.9114], ["O", 0.8263, 0.8593, 0.9027], ["Hf", 0.6928, 0.0197, 0.7012], ["O", 0.9556, 0.4601, 0.9573], ["Sc", 0.0576, 0.212, 0.7083], ["Sc", 0.4909, 0.1728, 0.9355], ["O", 0.8079, 0.6398, 0.9571], ["O", 0.506, 0.5254, 0.956], ["O", 0.9934, 0.5727, 0.7751]]}, "definitions": "The barrier for holes is the channel's valence edge less the insulator's, and that for electrons is the insulator's conduction edge less the channel's. By our own rule, the glass's valence edge passes over one filled level for every 20 anions, which in oxides usually puts it 0.2 to 0.7 eV under the highest, and with nitrogen can put it further. Its conduction edge passes over up to as many empty levels that are spread over fewer than ten atoms.", "run_times": ["r²SCAN and HSE06 on the channel's crystal (4 atoms): 11 s on 16 vCPUs (Intel Xeon).", "melt, quench and vibrations of the glass with PET-MAD, 6 runs (101 atoms): 1,598 to 2,360 s each on 4 vCPUs (AMD EPYC).", "r²SCAN relaxation of the glass in the DFT code, 6 runs (101 atoms): 128 to 354 s each on 16 vCPUs (AMD EPYC, Intel Xeon).", "levels of the glass in the DFT code, once with HSE06 and twice with dielectric-dependent PBE0, 6 runs (101 atoms): 364 to 923 s each on 16 vCPUs (AMD EPYC, Intel Xeon).", "melt and quench of the insulator on the channel with PET-MAD, 10 runs (283 atoms): 677 to 1,950 s each on 16 vCPUs (AMD EPYC, Intel Xeon).", "r²SCAN relaxation of the stack in the DFT code, 10 runs (373 atoms): 375 to 1,369 s each on 16 vCPUs (AMD EPYC, Intel Xeon)."]}